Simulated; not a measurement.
{"film": "amorphous In₂O₃", "defect": "one H in an oxygen vacancy", "method": "Plane-wave PAW DFT in VASP 6.6.1, with the potentials In_d, Ga_d_GW, Zn, O and H, at 450 eV, in a periodic amorphous cell of about 72 metal atoms, made self-consistent at the one k-point (¼, ¼, ¼). Each run begins with a rough one in PBEsol, which in a charged cell gives a BRMIX warning, as it starts from neutral atoms. Every run is a single point at a structure that r²SCAN relaxed in our DFT code, in a cell that a learned potential had quenched. A defect's structure is a minimum from a search about one site. It needn't be the lowest there, nor its charge the stable one. The cell has one defect for about 100 O, and a uniform background cancels any charge. Its O are matched to the perfect film's by the least movement, which also names any vacant site, and a distance from the defect is from the nearest of that site and its H. r²SCAN and LAK are meta-GGAs, and HSE06 is a screened hybrid. A shift is a core electron's binding energy, as XPS sees it, less its element's mean in the perfect cell. An initial-state shift has no hole, and is that of the depth of r²SCAN's 1s level, for the metals too. A shift with the hole comes from the cost in total energy of taking an electron from one atom's O 1s, In 3d, Ga 2p or Zn 2p shell and out of the cell, while the valence electrons relax, without spin, and the atoms and the other core electrons are held. That cost less the 1s level's depth is set against its mean over eight O, or two atoms of that metal, drawn at random from the perfect cell, and the difference is added to the initial-state shift. A defect's cell is aligned with the perfect one on the levels of the half of the atoms that lie furthest from the defect. The atoms described are any hydroxyl's O, the nearest metal to any H on metal and, where electrons are trapped, the nearby metal or pair of metals whose spheres gain most s electrons in r²SCAN. Beside an H, those must also match the metals that hold the electrons in our DFT code. If that leaves no O or no metal, the most changed one is added, which is that within 4 Å whose 1s level the defect moves most, up or down. In, Ga and Zn count as bonded to O within 2.65, 2.35 and 2.5 Å, and to H within 2.45, 2.2 and 2.25, and H to O within 1.3.", "film's_making": "The film is modelled by 7 cubic, periodic and stoichiometric cells of 180 atoms, with no surface and no hydrogen of their own. A learned potential cooled each from a melt, at 30 K/ps from 1,900 to 700 K, at no pressure. Most compositions were cooled more slowly, but those like this one then tend to crystallise. 5 more of this film's cells were dropped for beginning to crystallise. r²SCAN relaxed the cells to zero pressure, though a cube keeps a shear stress of about 1 GPa, and aged them: it put a vacancy (neutral, and +2) or a proton at each O, or a hydride beside each metal atom, relaxed, undid that and relaxed again, and kept any form that was over 0.04 eV lower with no O–O or metal–metal bond. A wider search can still find lower ones. A sputtered or ALD film isn't made so, and its structure may differ.", "known_errors": "An initial-state shift can have the wrong sign beside a defect: in our first 450 or so defects, r²SCAN's hole added 0.4 to 1.0 eV at a hydroxyl, and took 0.3 to 1.0 eV from a metal with trapped electrons, 0.2 ± 0.1 from a hydride's metal and 0.1 ± 0.2 from an O beside a vacancy. Beside a charged defect that was alone, with no free carriers, the shifts would be roughly 0.2 eV higher for each positive charge and lower for each negative one, which can be 100% of them, and that isn't added. The few drawn atoms leave the zero of the shifts with a hole unsure by about 0.04 eV, or 8% of a shift of 0.5 eV. In five defects' cells, a cutoff of 600 eV or four k-points moved r²SCAN's shifts by at most 0.01 eV, or 2% of their mean size. Between gases, such shifts were within about 5% of those of PySCF with all electrons, though each metal had only two or three gases. No larger cell was tried, and no second code has repeated a film.", "lab_check": "Against hydroxyls' measured O 1s shifts in eight crystalline hydroxides and oxyhydroxides, r²SCAN's were 14% (0.16 eV) off on average, mostly too small, which passes our bar of 25%. LAK's and HSE06's were 12% off. In amorphous InGaZnO₄, ZnGa₂O₄ and ZnAl₂O₄, seven separations of O 1s from a metal's line, less the same in that metal's own oxide, were 92% (0.23 eV) off in r²SCAN, which misses that bar, though the sources themselves scatter by 0.1 to 0.3 eV. The shifts of metal–metal bonds in GaSe and InSe had the right sign and were 33% too small, but are too few for a test. No shift at a vacancy or a hydride was checked.", "series": "XPS shifts: single H atoms in oxygen vacancies in amorphous In₂O₃", "cell": {"name": "cell 2, site 78", "atoms_with_no_defect": "In72 O108", "side_Å": 13.55, "film's_density_g/cm³": 6.77}, "charge": "−1", "hydrogen_is": "H on metal", "metals_about_the_vacant_site_in_the_perfect_film": "In3", "atoms_within_4_Å_of_the_defect_or_described_below,_by_their_numbers_in_this_cell,_xyz_in_Å": "the vacant site: 2.04 2.97 -1.09; H 179: 0.00 0.00 0.00; In 28: 0.61 2.14 -1.82; In 2: 2.43 4.61 -1.97; In 23: 1.46 -0.71 1.01; O 166: 2.05 1.10 -0.63; In 69: -0.90 -1.07 -1.32; In 64: 2.92 2.28 0.80; O 167: 0.29 -2.58 -0.03; O 102: -2.52 -0.82 0.02; O 75: -0.01 -0.57 2.68; O 116: -1.04 0.74 -2.54; O 170: -0.84 3.04 -0.61; In 38: -1.93 -0.81 2.04; O 119: 4.58 4.40 -1.36; O 111: 4.20 1.68 -2.70; O 128: 3.16 4.14 1.49; O 93: 1.41 1.26 -3.59; O 123: 4.87 1.65 -0.01; O 147: 0.51 -1.92 -2.70; O 130: 3.06 -1.43 -0.16; O 84: 0.88 6.14 -1.42; O 138: 3.12 4.34 -4.03; O 105: 2.47 0.85 2.23; In 35: 3.87 0.06 -1.43; O 125: -2.64 1.25 1.93; In 33: 3.19 2.25 -4.37; O 178: 0.49 2.88 2.14; O 144: 0.10 3.81 -4.01; In 37: -1.51 3.01 1.40; In 18: 5.71 2.65 -1.79; In 68: 2.16 -2.81 -1.55; In 27: 4.88 5.11 0.64", "about_this_form": ["In r²SCAN this form's highest filled level lies over the conduction edge or within 0.3 eV of it, so in a larger cell the band may take its electrons.", "Its H is bonded as at charge +1, and metals nearby trap the two further electrons. Except in Ga-rich films with no In, such forms nearly always lie over their site's form at +1 in HSE06, even with the Fermi level at the conduction edge."], "atoms": [{"line": "O 1s of atom 166", "is": "the most changed O within 4 Å", "neighbours_(and_how_many_O_each_metal_has)": "In at 2.05 Å (4 O), In at 2.14 Å (4 O), In at 2.24 Å (6 O), In at 2.51 Å (6 O)", "from_the_defect_Å": 1.92, "in_the_perfect_film": "In at 2.07 Å (5 O), In at 2.08 Å (6 O), In at 2.14 Å (6 O)", "moved_from_there_Å": 1.76, "initial-state_shift_in_r²SCAN_eV": -0.03, "of_which_the_change_from_the_perfect_film_eV": 0.47, "shift_with_the_hole_eV": {"r²SCAN": -0.29, "LAK": -0.37, "HSE06": -0.34}}, {"line": "In 3d of atom 23", "is": "the nearest metal to an H on metal", "neighbours": "O at 2.11, 2.21, 2.22, 2.23, 2.45 and 2.51 Å; H at 1.92 Å; nearest metal In at 3.33 Å", "from_the_defect_Å": 1.92, "in_the_perfect_film": "O at 2.08, 2.10, 2.17, 2.20, 2.23 and 2.28 Å; nearest metal In at 3.31 Å", "moved_from_there_Å": 0.12, "initial-state_shift_in_r²SCAN_eV": 0.17, "of_which_the_change_from_the_perfect_film_eV": 0.58, "shift_with_the_hole_eV": {"r²SCAN": -0.03, "LAK": -0.02, "HSE06": -0.06}}, {"line": "In 3d of atom 2", "is": "a metal with a share of the trapped electrons", "neighbours": "O at 2.18, 2.25, 2.25 and 2.26 Å; nearest metal In at 3.08 Å", "from_the_defect_Å": 1.91, "in_the_perfect_film": "O at 2.09, 2.10, 2.10, 2.18 and 2.22 Å; nearest metal In at 3.29 Å", "moved_from_there_Å": 0.2, "s_electrons_gained_in_r²SCAN": 0.17, "initial-state_shift_in_r²SCAN_eV": 0.39, "of_which_the_change_from_the_perfect_film_eV": 0.15, "shift_with_the_hole_eV": {"r²SCAN": -0.5, "LAK": -0.49, "HSE06": -0.59}}, {"line": "In 3d of atom 28", "is": "a metal with a share of the trapped electrons", "neighbours": "O at 2.09, 2.14, 2.14 and 2.28 Å; nearest metal In at 3.08 Å", "from_the_defect_Å": 1.81, "in_the_perfect_film": "O at 2.07, 2.07, 2.07, 2.16 and 2.19 Å; nearest metal In at 3.15 Å", "moved_from_there_Å": 0.34, "s_electrons_gained_in_r²SCAN": 0.05, "initial-state_shift_in_r²SCAN_eV": 0.43, "of_which_the_change_from_the_perfect_film_eV": 0.77, "shift_with_the_hole_eV": {"r²SCAN": -0.21, "LAK": -0.25, "HSE06": -0.28}}], "other_atoms_within_4_Å": {"columns": "the atom (and its neighbours), its distance from the defect in Å, its initial-state shift in r²SCAN, and the change in that from the perfect film, in eV", "rows": ["In 69 (5 O and 1 H, was 6 O) 1.92 -0.07 0.28", "In 64 (4 O, was 5 O) 2.19 0.26 -0.02", "O 167 (In4) 2.60 0.00 -0.05", "O 102 (In3) 2.65 -0.07 0.07", "O 75 (In4) 2.74 0.46 -0.07", "O 116 (In3, was In4) 2.84 0.02 -0.06", "O 170 (In3) 2.92 0.10 0.21", "In 38 (5 O) 2.92 0.14 0.06", "O 119 (In4) 2.93 0.23 -0.12", "O 111 (In3) 2.98 -0.37 -0.27", "O 128 (In3) 3.04 0.16 0.30", "O 93 (In4) 3.09 0.21 0.14", "O 123 (In4) 3.30 0.30 -0.15", "O 147 (In4) 3.35 0.32 0.18", "O 130 (In4, was In3) 3.38 -0.27 -0.02", "O 84 (In4, was In3) 3.40 0.06 -0.06", "O 138 (In4) 3.42 0.14 -0.13", "O 105 (In4) 3.43 0.10 -0.13", "In 35 (6 O, was 5 O) 3.45 -0.10 -0.11", "O 125 (In4) 3.50 0.22 0.02", "In 33 (6 O) 3.55 -0.35 -0.01", "O 178 (In3, was In4) 3.58 -0.20 -0.26", "O 144 (In3) 3.62 -0.07 0.01", "In 37 (6 O, was 5 O) 3.65 -0.01 -0.04", "In 18 (5 O) 3.75 0.27 -0.12", "In 68 (6 O) 3.87 -0.10 0.02", "In 27 (5 O) 3.95 0.06 -0.01"]}, "initial-state_shifts_in_r²SCAN_of_the_cell's_107_O": {"mean_change_from_the_perfect_film_of_the_19_within_4_Å_eV": 0.0, "greatest_eV": {"here": 0.88, "at_the_same_sites_in_the_perfect_film": 0.89}, "number_over_+0.8_eV": {"here": 1, "at_the_same_sites_in_the_perfect_film": 2}}, "rough_addition_to_the_shifts_beside_the_defect_if_it_were_alone,_with_no_background_or_free_carriers,_as_a_point_charge_in_the_film's_calculated_static_permittivity_eV": -0.16, "mean_seconds_for_one_hole_on_16_vCPUs,_with_the_last_two_starting_from_r²SCAN's_orbitals": {"the start in PBEsol": 405, "r²SCAN": 470, "LAK": 645, "HSE06": 2462}, "run_times": ["r²SCAN ground state, with core levels and field gradients, in VASP, 2 runs (180 atoms): 587 to 1,426 s each on 16 vCPUs (AMD EPYC, Intel Xeon).", "single points with a core hole in r²SCAN, then LAK, then HSE06, in VASP, 4 runs (180 atoms): 2,452 to 5,141 s each on 16 vCPUs (AMD EPYC, Intel Xeon).", "LAK ground state, with core levels and field gradients, in VASP (180 atoms): 522 s on 16 vCPUs (AMD EPYC).", "HSE06 ground state, with core levels and field gradients, in VASP (180 atoms): 2,302 s on 16 vCPUs (AMD EPYC)."]}